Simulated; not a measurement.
{"material": "amorphous Sc₀.₆Tb₀.₄O₁.₅ on Si", "family": "amorphous insulators on silicon, germanium and other cubic channels", "design": {"channel": "Si", "host": "Sc", "guest": "Tb", "share": 0.4, "nitrogen": 0}, "what": "one periodic stack of amorphous Sc₀.₆Tb₀.₄O₁.₅ and Si(001), with two interfaces", "formula": "Sc28Tb18O85Si88", "method": "A stack is periodic, with two abrupt interfaces on Si(001), and has no native oxide, interlayer, hydrogen or fixed charge. The insulator has just enough extra anions to take the electrons of the faces' cut bonds. The insulator was melted and quenched between the faces by the learned potential PET-MAD, with every mass set to 25 u, under restraints that keep the channel whole, its back bonds free of anions, the anions apart and the film unpolarised. Then r²SCAN relaxed it for up to about eight steps at one k-point, with the channel's inner planes held, and lined up the two sides by the potentials at their atoms. The insulator's edges are medians over 6 cells of the glass alone, which PET-MAD quenched and r²SCAN relaxed. They are from PBE0 with 1/ε∞ of exact exchange, in one snapshot of PET-MAD's zero-point and 300 K vibrations. The channel's edges are HSE06's at r²SCAN's lattice, with the valence edge raised as spin–orbit coupling raises r²SCAN's. The code is our DFT code, but for the channel's lattice and spin–orbit shift and the glass's ε∞, which are VASP's.", "check_against_measurements": {"summary": "This method failed its check, against internal photoemission from one group on 12 channels and photoemission from seven groups on silicon. Between channels, a change in the insulator's conduction edge over the channel's valence edge was 0.68 eV off (root mean square), where 0.5 was allowed and predicting no change gives 0.70. A change of insulator was 0.69 eV off for electrons, against 0.64, and 0.87 for holes, against 0.92. Without silica, both were about twice as far off as predicting no change. Against internal photoemission, the conduction edges of insulators other than silica lay 0.5 eV too low on silicon, on average, and 0.5 eV too high on germanium. Barriers for holes were 0.7 eV too high on average, and Al₂O₃'s and HfO₂'s on silicon 0.9 to 2.3 eV too high. Nine of the alloy channels weren't compared, SiGe among them. The channel's gap, which the barrier for electrons subtracts, is unchecked, as are the density, the permittivity and the bonds.", "properties": {}}, "known_limit": "Where our DFT code holds a lanthanide's 4f shell in the core, it uses pslibrary's PAW files with an added f projector. That projector was set by agreement with VASP, so a repeat in VASP isn't wholly independent.", "caveats": ["The potential feels no long-range field, and it sets where the ions near the interface end up, and so the interface's dipole. Melting eight pairs again in r²SCAN moved their mean barriers by up to 0.7 eV, and the standard errors leave that out.", "A stack has a gap if r²SCAN gives it over 0.3 eV at its one k-point. The others are averaged in, and the mean is unsound if they are the majority.", "The learned potential treated Tb as Y. DFT has Tb with its 4f shell in the core, so the edges leave out any 4f levels.", "By our own rule, a cell is partly crystallised if its cations' strongest Bragg peak is over half a perfect crystal's. Glassy ones have 0.15 to 0.4 of it, and some lie between.", "The hybrid's gaps of these glasses can miss those of real films by about 2 eV either way. Silica's is 9.9 eV against a measured 8.9 (Afanas'ev and Stesmans, 2000)."], "against_photoemission": "This very pair wasn't compared. In the check's Sc₂O₃ on Si, the insulator's conduction edge over the channel's valence edge is 0.33 eV below one group's measured value, and the barrier for holes is 0.51 eV above what follows from that group's gap of the insulator. This design may miss by another amount.", "this_stack": {"electron_barrier_ev": 1.916, "hole_barrier_ev": 2.577, "r2scan_gap_at_one_k_point_ev": 1.226}, "mean_of_all_stacks": {"electron_barrier_ev": 1.682, "hole_barrier_ev": 2.811, "percent_with_a_gap": 90.0}, "partly_crystallised": false, "strongest_bragg_peak_of_the_cations": 0.29, "mean_atom_of_the_channel_faces": {"bonds_to_insulator_anions": 2.0, "bonds_to_insulator_cations": 0.0, "bonds_along_the_face": 0.0, "share_with_under_four_bonds": 0.0}, "largest_force_left_ev_angstrom": 0.087, "quench_ps": 13.8, "structure_from_learned_potential": {"lattice_angstrom": [[10.88, 0.0, 0.0], [0.0, 10.88, 0.0], [0.0, 0.0, 30.464]], "sites_fractional": [["Si", 0.9806, 0.9927, 0.4509], ["Si", 0.3054, 0.2662, 0.4525], ["Si", 0.9935, 0.4883, 0.4473], ["Si", 0.3012, 0.7577, 0.4594], ["Si", 0.4917, 0.9855, 0.4445], ["Si", 0.7916, 0.2778, 0.4459], ["Si", 0.515, 0.4783, 0.4396], ["Si", 0.7725, 0.7848, 0.45], ["Si", 0.1426, 0.3743, 0.4083], ["Si", 0.3795, 0.123, 0.4012], ["Si", 0.1374, 0.8712, 0.4136], ["Si", 0.3894, 0.6266, 0.4049], ["Si", 0.6461, 0.3684, 0.3962], ["Si", 0.8839, 0.1259, 0.4013], ["Si", 0.6355, 0.8815, 0.4007], ["Si", 0.8752, 0.6285, 0.4055], ["Si", 0.0113, 0.2547, 0.3593], ["Si", 0.2462, 0.9963, 0.3602], ["Si", 0.008, 0.7532, 0.3618], ["Si", 0.2561, 0.5038, 0.36], ["Si", 0.505, 0.248, 0.3562], ["Si", 0.7544, 0.0076, 0.3561], ["Si", 0.5062, 0.7532, 0.3579], ["Si", 0.7574, 0.5091, 0.3558], ["Si", 0.125, 0.125, 0.3125], ["Si", 0.375, 0.375, 0.3125], ["Si", 0.125, 0.625, 0.3125], ["Si", 0.375, 0.875, 0.3125], ["Si", 0.625, 0.125, 0.3125], ["Si", 0.875, 0.375, 0.3125], ["Si", 0.625, 0.625, 0.3125], ["Si", 0.875, 0.875, 0.3125], ["Si", 0.0, 0.0, 0.2678], ["Si", 0.25, 0.25, 0.2678], ["Si", 0.0, 0.5, 0.2678], ["Si", 0.25, 0.75, 0.2678], ["Si", 0.5, 0.0, 0.2678], ["Si", 0.75, 0.25, 0.2678], ["Si", 0.5, 0.5, 0.2678], ["Si", 0.75, 0.75, 0.2678], ["Si", 0.125, 0.375, 0.2232], ["Si", 0.375, 0.125, 0.2232], ["Si", 0.125, 0.875, 0.2232], ["Si", 0.375, 0.625, 0.2232], ["Si", 0.625, 0.375, 0.2232], ["Si", 0.875, 0.125, 0.2232], ["Si", 0.625, 0.875, 0.2232], ["Si", 0.875, 0.625, 0.2232], ["Si", 0.0, 0.25, 0.1786], ["Si", 0.25, 0.0, 0.1786], ["Si", 0.0, 0.75, 0.1786], ["Si", 0.25, 0.5, 0.1786], ["Si", 0.5, 0.25, 0.1786], ["Si", 0.75, 0.0, 0.1786], ["Si", 0.5, 0.75, 0.1786], ["Si", 0.75, 0.5, 0.1786], ["Si", 0.125, 0.125, 0.1339], ["Si", 0.375, 0.375, 0.1339], ["Si", 0.125, 0.625, 0.1339], ["Si", 0.375, 0.875, 0.1339], ["Si", 0.625, 0.125, 0.1339], ["Si", 0.875, 0.375, 0.1339], ["Si", 0.625, 0.625, 0.1339], ["Si", 0.875, 0.875, 0.1339], ["Si", 0.9894, 0.009, 0.0901], ["Si", 0.2458, 0.2547, 0.0901], ["Si", 0.9932, 0.5051, 0.0867], ["Si", 0.2473, 0.7516, 0.0896], ["Si", 0.4955, 0.0036, 0.0888], ["Si", 0.7404, 0.2577, 0.0868], ["Si", 0.4979, 0.502, 0.0885], ["Si", 0.75, 0.7489, 0.088], ["Si", 0.1183, 0.3751, 0.0445], ["Si", 0.3724, 0.1352, 0.0447], ["Si", 0.116, 0.8796, 0.049], ["Si", 0.3708, 0.6269, 0.0443], ["Si", 0.6156, 0.3824, 0.0388], ["Si", 0.8567, 0.127, 0.0425], ["Si", 0.6165, 0.8726, 0.0459], ["Si", 0.8698, 0.6278, 0.0376], ["Si", 0.0079, 0.2291, 0.0018], ["Si", 0.2237, 0.0231, 0.0068], ["Si", 0.9723, 0.792, 0.9994], ["Si", 0.2552, 0.4905, 0.0005], ["Si", 0.4619, 0.2804, 0.9945], ["Si", 0.7441, 0.9809, 0.9982], ["Si", 0.5096, 0.737, 0.9988], ["Si", 0.7176, 0.5277, 0.9913], ["O", 0.5364, 0.6894, 0.7895], ["O", 0.5375, 0.4349, 0.6618], ["O", 0.1051, 0.7296, 0.5814], ["O", 0.6618, 0.6871, 0.6308], ["O", 0.5267, 0.9284, 0.667], ["O", 0.4212, 0.9314, 0.5701], ["Sc", 0.733, 0.0778, 0.596], ["O", 0.2071, 0.9471, 0.6131], ["O", 0.7243, 0.2055, 0.746], ["O", 0.6707, 0.3098, 0.8732], ["Sc", 0.9236, 0.0534, 0.677], ["O", 0.6681, 0.8992, 0.5795], ["O", 0.5202, 0.4358, 0.5627], ["O", 0.7085, 0.7268, 0.7246], ["O", 0.753, 0.4788, 0.9433], ["O", 0.1987, 0.557, 0.9579], ["O", 0.2888, 0.6921, 0.508], ["Tb", 0.24, 0.7607, 0.9387], ["O", 0.3824, 0.9025, 0.8087], ["Sc", 0.979, 0.2489, 0.531], ["O", 0.0682, 0.5985, 0.8287], ["O", 0.6812, 0.698, 0.8682], ["O", 0.322, 0.2089, 0.5022], ["O", 0.4603, 0.6259, 0.7091], ["Sc", 0.6963, 0.317, 0.8], ["O", 0.8991, 0.0388, 0.8975], ["O", 0.5108, 0.4986, 0.8548], ["Sc", 0.474, 0.3071, 0.8704], ["O", 0.5178, 0.0306, 0.7524], ["Sc", 0.1556, 0.2704, 0.7258], ["O", 0.1223, 0.1681, 0.5657], ["Sc", 0.349, 0.5104, 0.6775], ["O", 0.9276, 0.5982, 0.7531], ["O", 0.8602, 0.8886, 0.9878], ["Sc", 0.022, 0.5847, 0.5527], ["Tb", 0.0282, 0.9871, 0.5649], ["O", 0.3509, 0.6965, 0.6159], ["O", 0.6504, 0.4485, 0.7501], ["O", 0.2983, 0.6789, 0.8806], ["O", 0.272, 0.9715, 0.9594], ["Sc", 0.3865, 0.5646, 0.5691], ["O", 0.5501, 0.9165, 0.8759], ["Tb", 0.1673, 0.9836, 0.7397], ["O", 0.0436, 0.7982, 0.9526], ["O", 0.8515, 0.6387, 0.5651], ["O", 0.1561, 0.8966, 0.8833], ["Tb", 0.1555, 0.7711, 0.6548], ["O", 0.8893, 0.9399, 0.6172], ["Sc", 0.4815, 0.3038, 0.6193], ["Sc", 0.6781, 0.3212, 0.6959], ["Sc", 0.2933, 0.0836, 0.552], ["O", 0.1958, 0.9452, 0.5259], ["O", 0.8811, 0.883, 0.4658], ["Sc", 0.5246, 0.0345, 0.821], ["O", 0.4457, 0.8008, 0.9562], ["O", 0.1054, 0.7827, 0.7614], ["Tb", 0.2357, 0.0609, 0.8402], ["O", 0.8129, 0.9751, 0.7218], ["Sc", 0.5232, 0.8041, 0.6167], ["O", 0.4209, 0.1208, 0.8689], ["Sc", 0.2676, 0.8149, 0.5613], ["Sc", 0.8271, 0.7607, 0.6145], ["Sc", 0.5621, 0.8789, 0.5272], ["Sc", 0.642, 0.0544, 0.7032], ["Tb", 0.974, 0.494, 0.6893], ["O", 0.494, 0.2219, 0.9472], ["O", 0.2564, 0.1604, 0.7777], ["Sc", 0.3468, 0.0215, 0.6522], ["O", 0.5029, 0.2787, 0.8009], ["Tb", 0.7507, 0.9049, 0.8754], ["O", 0.1059, 0.1118, 0.9893], ["Sc", 0.1384, 0.6003, 0.761], ["Tb", 0.4633, 0.492, 0.7761], ["Tb", 0.8763, 0.0806, 0.7833], ["Tb", 0.4628, 0.8217, 0.7378], ["Sc", 0.6455, 0.5852, 0.6872], ["O", 0.6011, 0.4973, 0.4821], ["O", 0.9767, 0.2804, 0.9533], ["O", 0.6737, 0.006, 0.9523], ["O", 0.7316, 0.2434, 0.4923], ["Tb", 0.6679, 0.5885, 0.5399], ["O", 0.0027, 0.0809, 0.4932], ["O", 0.76, 0.1417, 0.6572], ["O", 0.2961, 0.3703, 0.881], ["O", 0.0384, 0.5653, 0.4891], ["Tb", 0.7392, 0.6586, 0.7933], ["O", 0.4144, 0.3732, 0.4589], ["Sc", 0.6808, 0.5126, 0.8821], ["O", 0.2739, 0.1277, 0.6968], ["O", 0.7874, 0.4866, 0.828], ["Tb", 0.9072, 0.7877, 0.7245], ["O", 0.0954, 0.3338, 0.6655], ["O", 0.3154, 0.4362, 0.6134], ["O", 0.0702, 0.4105, 0.7568], ["O", 0.8782, 0.2616, 0.8171], ["O", 0.59, 0.1936, 0.5795], ["O", 0.1777, 0.5919, 0.6935], ["O", 0.7097, 0.0504, 0.8278], ["O", 0.0481, 0.4031, 0.5669], ["Tb", 0.4759, 0.0185, 0.9317], ["O", 0.5139, 0.7024, 0.5537], ["Sc", 0.9645, 0.4407, 0.8123], ["O", 0.0399, 0.9122, 0.6893], ["Sc", 0.1743, 0.3099, 0.6082], ["O", 0.0314, 0.3844, 0.8723], ["O", 0.8793, 0.1449, 0.5667], ["O", 0.6907, 0.7553, 0.4936], ["O", 0.1398, 0.1476, 0.8955], ["O", 0.526, 0.1986, 0.6828], ["Sc", 0.2279, 0.5307, 0.8554], ["Sc", 0.1465, 0.3185, 0.9138], ["Sc", 0.4124, 0.199, 0.7407], ["O", 0.0171, 0.1389, 0.7266], ["O", 0.5466, 0.0442, 0.4902], ["O", 0.2983, 0.8737, 0.6979], ["O", 0.9091, 0.3665, 0.466], ["O", 0.2892, 0.5657, 0.7963], ["O", 0.612, 0.6354, 0.9829], ["O", 0.3361, 0.184, 0.6081], ["Sc", 0.0614, 0.0032, 0.9238], ["O", 0.3491, 0.3787, 0.9844], ["O", 0.8539, 0.827, 0.813], ["Tb", 0.0485, 0.807, 0.8289], ["O", 0.7869, 0.4542, 0.6746], ["Tb", 0.474, 0.7374, 0.8531], ["O", 0.4114, 0.8667, 0.4668], ["Tb", 0.8612, 0.2428, 0.8892], ["Tb", 0.5493, 0.2682, 0.5155], ["O", 0.3407, 0.3758, 0.7255], ["O", 0.0625, 0.0001, 0.8044], ["O", 0.9435, 0.6888, 0.6606]]}, "structure_after_r2scan": {"lattice_angstrom": [[10.88, 0.0, 0.0], [0.0, 10.88, 0.0], [0.0, 0.0, 30.464]], "sites_fractional": [["Si", 0.9794, 0.9905, 0.4499], ["Si", 0.3016, 0.2659, 0.4514], ["Si", 0.9905, 0.4869, 0.4459], ["Si", 0.2988, 0.7567, 0.458], ["Si", 0.4887, 0.9852, 0.4442], ["Si", 0.7894, 0.275, 0.445], ["Si", 0.513, 0.4759, 0.4393], ["Si", 0.7708, 0.7836, 0.4494], ["Si", 0.1406, 0.3742, 0.4077], ["Si", 0.3768, 0.1223, 0.4008], ["Si", 0.1365, 0.8704, 0.4135], ["Si", 0.3889, 0.6255, 0.4046], ["Si", 0.6445, 0.3677, 0.3959], ["Si", 0.8831, 0.1244, 0.4007], ["Si", 0.6341, 0.8818, 0.4007], ["Si", 0.8729, 0.6278, 0.405], ["Si", 0.01, 0.2542, 0.3588], ["Si", 0.245, 0.9949, 0.3596], ["Si", 0.0068, 0.753, 0.3614], ["Si", 0.256, 0.5028, 0.3595], ["Si", 0.504, 0.247, 0.356], ["Si", 0.7535, 0.0066, 0.3558], ["Si", 0.5056, 0.7529, 0.3577], ["Si", 0.7563, 0.508, 0.3555], ["Si", 0.125, 0.125, 0.3125], ["Si", 0.375, 0.375, 0.3125], ["Si", 0.125, 0.625, 0.3125], ["Si", 0.375, 0.875, 0.3125], ["Si", 0.625, 0.125, 0.3125], ["Si", 0.875, 0.375, 0.3125], ["Si", 0.625, 0.625, 0.3125], ["Si", 0.875, 0.875, 0.3125], ["Si", 0.0, 0.0, 0.2678], ["Si", 0.25, 0.25, 0.2678], ["Si", 0.0, 0.5, 0.2678], ["Si", 0.25, 0.75, 0.2678], ["Si", 0.5, 0.0, 0.2678], ["Si", 0.75, 0.25, 0.2678], ["Si", 0.5, 0.5, 0.2678], ["Si", 0.75, 0.75, 0.2678], ["Si", 0.125, 0.375, 0.2232], ["Si", 0.375, 0.125, 0.2232], ["Si", 0.125, 0.875, 0.2232], ["Si", 0.375, 0.625, 0.2232], ["Si", 0.625, 0.375, 0.2232], ["Si", 0.875, 0.125, 0.2232], ["Si", 0.625, 0.875, 0.2232], ["Si", 0.875, 0.625, 0.2232], ["Si", 0.0, 0.25, 0.1786], ["Si", 0.25, 0.0, 0.1786], ["Si", 0.0, 0.75, 0.1786], ["Si", 0.25, 0.5, 0.1786], ["Si", 0.5, 0.25, 0.1786], ["Si", 0.75, 0.0, 0.1786], ["Si", 0.5, 0.75, 0.1786], ["Si", 0.75, 0.5, 0.1786], ["Si", 0.125, 0.125, 0.1339], ["Si", 0.375, 0.375, 0.1339], ["Si", 0.125, 0.625, 0.1339], ["Si", 0.375, 0.875, 0.1339], ["Si", 0.625, 0.125, 0.1339], ["Si", 0.875, 0.375, 0.1339], ["Si", 0.625, 0.625, 0.1339], ["Si", 0.875, 0.875, 0.1339], ["Si", 0.9899, 0.0076, 0.09], ["Si", 0.2466, 0.2536, 0.09], ["Si", 0.9939, 0.5039, 0.0866], ["Si", 0.2476, 0.7505, 0.0895], ["Si", 0.4962, 0.0026, 0.0887], ["Si", 0.7408, 0.2566, 0.0869], ["Si", 0.4983, 0.5007, 0.0881], ["Si", 0.7502, 0.748, 0.0879], ["Si", 0.118, 0.3722, 0.0443], ["Si", 0.3723, 0.1325, 0.0443], ["Si", 0.1156, 0.877, 0.0487], ["Si", 0.3692, 0.6246, 0.0439], ["Si", 0.6155, 0.3793, 0.0384], ["Si", 0.8559, 0.1243, 0.0424], ["Si", 0.6158, 0.8706, 0.0456], ["Si", 0.8692, 0.6254, 0.0373], ["Si", 0.0076, 0.225, 0.0021], ["Si", 0.2231, 0.0201, 0.0066], ["Si", 0.9712, 0.7895, 0.9995], ["Si", 0.2554, 0.4854, 0.0002], ["Si", 0.4621, 0.2768, 0.9942], ["Si", 0.7443, 0.9777, 0.9979], ["Si", 0.51, 0.7332, 0.9988], ["Si", 0.7166, 0.5243, 0.9914], ["O", 0.5335, 0.6822, 0.7883], ["O", 0.5344, 0.4286, 0.6611], ["O", 0.1021, 0.7268, 0.5802], ["O", 0.6579, 0.6791, 0.6282], ["O", 0.5253, 0.924, 0.6658], ["O", 0.4176, 0.9279, 0.5699], ["Sc", 0.7307, 0.0735, 0.5959], ["O", 0.2024, 0.9441, 0.6117], ["O", 0.7197, 0.1998, 0.7455], ["O", 0.6661, 0.3038, 0.8721], ["Sc", 0.9206, 0.0489, 0.6767], ["O", 0.6644, 0.8952, 0.5785], ["O", 0.5175, 0.4332, 0.5628], ["O", 0.7022, 0.7224, 0.7228], ["O", 0.7509, 0.4739, 0.9432], ["O", 0.1967, 0.548, 0.9569], ["O", 0.285, 0.6903, 0.5065], ["Tb", 0.2393, 0.7527, 0.94], ["O", 0.378, 0.8953, 0.8069], ["Sc", 0.9758, 0.2436, 0.5303], ["O", 0.0637, 0.5886, 0.8275], ["O", 0.6793, 0.6898, 0.8665], ["O", 0.3164, 0.2081, 0.5012], ["O", 0.4569, 0.618, 0.7081], ["Sc", 0.6928, 0.3108, 0.7992], ["O", 0.899, 0.031, 0.896], ["O", 0.5077, 0.4934, 0.8543], ["Sc", 0.4704, 0.3016, 0.8697], ["O", 0.5138, 0.0266, 0.7515], ["Sc", 0.1517, 0.263, 0.7252], ["O", 0.1196, 0.1631, 0.5648], ["Sc", 0.3448, 0.5032, 0.6766], ["O", 0.9232, 0.5904, 0.7518], ["O", 0.86, 0.8858, 0.9865], ["Sc", 0.0203, 0.581, 0.5516], ["Tb", 0.025, 0.9823, 0.5642], ["O", 0.3485, 0.6939, 0.6143], ["O", 0.6504, 0.4449, 0.7494], ["O", 0.2895, 0.6736, 0.8799], ["O", 0.2704, 0.9674, 0.9592], ["Sc", 0.3839, 0.5611, 0.5683], ["O", 0.5454, 0.9082, 0.8753], ["Tb", 0.1679, 0.9767, 0.7395], ["O", 0.0419, 0.792, 0.9524], ["O", 0.8516, 0.6364, 0.5646], ["O", 0.1557, 0.8934, 0.8833], ["Tb", 0.1518, 0.7655, 0.6539], ["O", 0.8845, 0.9361, 0.6175], ["Sc", 0.4786, 0.2988, 0.6181], ["Sc", 0.6757, 0.3142, 0.6945], ["Sc", 0.2912, 0.0803, 0.5504], ["O", 0.1943, 0.9426, 0.5242], ["O", 0.8799, 0.8812, 0.4651], ["Sc", 0.5198, 0.0251, 0.8203], ["O", 0.4455, 0.7959, 0.956], ["O", 0.1026, 0.7745, 0.7609], ["Tb", 0.2308, 0.0592, 0.8406], ["O", 0.8086, 0.9702, 0.7207], ["Sc", 0.5206, 0.8005, 0.6153], ["O", 0.4202, 0.1149, 0.8678], ["Sc", 0.2642, 0.8119, 0.5602], ["Sc", 0.824, 0.7558, 0.6142], ["Sc", 0.5591, 0.8753, 0.5261], ["Sc", 0.6384, 0.0492, 0.7026], ["Tb", 0.9706, 0.4875, 0.6882], ["O", 0.4926, 0.2179, 0.9467], ["O", 0.253, 0.1569, 0.7768], ["Sc", 0.3434, 0.0157, 0.6507], ["O", 0.4994, 0.2759, 0.7998], ["Tb", 0.7472, 0.8963, 0.8752], ["O", 0.1051, 0.1082, 0.989], ["Sc", 0.1347, 0.5921, 0.7605], ["Tb", 0.4596, 0.4852, 0.775], ["Tb", 0.8734, 0.0707, 0.7835], ["Tb", 0.4636, 0.8148, 0.736], ["Sc", 0.6416, 0.5779, 0.6858], ["O", 0.5988, 0.4926, 0.4823], ["O", 0.9743, 0.2747, 0.9533], ["O", 0.6738, 0.0023, 0.9516], ["O", 0.7328, 0.2385, 0.4921], ["Tb", 0.6658, 0.5858, 0.5406], ["O", 0.0002, 0.0789, 0.4923], ["O", 0.7573, 0.1397, 0.6571], ["O", 0.2911, 0.3623, 0.8797], ["O", 0.0348, 0.5633, 0.488], ["Tb", 0.7365, 0.6491, 0.792], ["O", 0.4107, 0.3725, 0.4581], ["Sc", 0.6783, 0.5053, 0.8819], ["O", 0.2723, 0.1212, 0.696], ["O", 0.7851, 0.4776, 0.8276], ["Tb", 0.9042, 0.783, 0.7246], ["O", 0.0938, 0.3272, 0.6644], ["O", 0.3116, 0.4332, 0.612], ["O", 0.0665, 0.4038, 0.7559], ["O", 0.8745, 0.2528, 0.8169], ["O", 0.5887, 0.1908, 0.5789], ["O", 0.1749, 0.5854, 0.6928], ["O", 0.7045, 0.04, 0.8269], ["O", 0.0459, 0.3985, 0.5655], ["Tb", 0.4737, 0.0134, 0.9318], ["O", 0.5093, 0.7005, 0.552], ["Sc", 0.9611, 0.4302, 0.8122], ["O", 0.0377, 0.9079, 0.6889], ["Sc", 0.1712, 0.3057, 0.6068], ["O", 0.0271, 0.3765, 0.8722], ["O", 0.8769, 0.1403, 0.5666], ["O", 0.6896, 0.7528, 0.4932], ["O", 0.1357, 0.1437, 0.8963], ["O", 0.523, 0.1937, 0.6818], ["Sc", 0.2228, 0.5233, 0.8551], ["Sc", 0.1427, 0.3144, 0.9149], ["Sc", 0.4092, 0.1938, 0.7397], ["O", 0.0144, 0.1326, 0.7263], ["O", 0.541, 0.0437, 0.4904], ["O", 0.2973, 0.8672, 0.6957], ["O", 0.9054, 0.3661, 0.4642], ["O", 0.2856, 0.561, 0.7962], ["O", 0.6123, 0.6328, 0.9819], ["O", 0.3331, 0.18, 0.607], ["Sc", 0.0597, 0.9965, 0.9245], ["O", 0.3517, 0.3769, 0.9834], ["O", 0.853, 0.8203, 0.8113], ["Tb", 0.0484, 0.7989, 0.8295], ["O", 0.7826, 0.4485, 0.6729], ["Tb", 0.4686, 0.7284, 0.8522], ["O", 0.4091, 0.8649, 0.4659], ["Tb", 0.8585, 0.2354, 0.8897], ["Tb", 0.5484, 0.2657, 0.5144], ["O", 0.3376, 0.37, 0.7244], ["O", 0.0614, 0.992, 0.8038], ["O", 0.9404, 0.6841, 0.66]]}, "definitions": "The barrier for holes is the channel's valence edge less the insulator's, and that for electrons is the insulator's conduction edge less the channel's. By our own rule, the glass's valence edge passes over one filled level for every 20 anions, which in oxides usually puts it 0.2 to 0.7 eV under the highest, and with nitrogen can put it further. Its conduction edge passes over up to as many empty levels that are spread over fewer than ten atoms.", "run_times": ["r²SCAN and HSE06 on the channel's crystal in our DFT code (8 atoms): 26 s on 16 vCPUs (Intel Xeon).", "melt, quench and vibrations of the glass with PET-MAD, 6 runs (100 atoms): 1,749 to 2,711 s each on 4 vCPUs (AMD EPYC).", "r²SCAN relaxation of the glass in our DFT code, 6 runs (100 atoms): 180 to 730 s each on 16 vCPUs (AMD EPYC, Intel Xeon).", "levels of the glass in our DFT code, once with HSE06 and twice with dielectric-dependent PBE0, 6 runs (100 atoms): 211 to 545 s each on 16 vCPUs (AMD EPYC, Intel Xeon).", "melt and quench of the insulator on the channel with PET-MAD, 10 runs (219 atoms): 532 to 1,207 s each on 16 vCPUs (AMD EPYC, Intel Xeon).", "r²SCAN relaxation of the stack in our DFT code, 10 runs (219 atoms): 108 to 505 s each on 16 vCPUs (AMD EPYC, Intel Xeon)."]}